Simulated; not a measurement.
{"formula": "In6S7", "space_group": "P2_1/m", "property": "the gap in a hybrid that is tuned to an exact condition in this crystal", "method": {"name": "an optimally tuned hybrid, starting from the crystal as relaxed in r²SCAN", "program": "Our DFT code; Quantum ESPRESSO 7.5 and the patched development version 8.0dev_s227 for the tuning; Wannier90 4.0.3", "run_in": "an optimally tuned hybrid with spin–orbit coupling", "in_general": "It is a PBE-based variant of Wing et al.'s hybrid (arXiv:2012.03278). Exact exchange has a share 1/ε∞ at long range. At short range it is tuned until removing an electron from a valence Wannier function costs its level's depth. Elements beyond Ni bring spin–orbit coupling. On 16 simple solids' measured cells, ours missed measured gaps by 0.13 eV on average, 0.4 at worst, allowing for omitted zero-point motion. Quantum ESPRESSO gives the energies, Wannier90 the function, pydefect the images' term and our DFT code the bands. Our own scripts find the share and the function's level and spread, and take spin–orbit coupling and off-mesh edges from a simpler hybrid.", "caveats": ["With r²SCAN's permittivity in place of a hybrid's, this version's gaps lay 0.1 eV under the published method's on average in 16 solids, and 0.3 eV under at most."]}, "notes": ["The crystal as relaxed in r²SCAN was calculated, with no atom moved, in a hybrid based on PBE whose share of exact exchange changes smoothly with the distance between electrons, from one value to another, and is half-way at 1.3 Å. That distance, set by a range parameter of 0.2 per bohr, is held fixed. Quantum ESPRESSO and Wannier90 tuned the share, and our DFT code gave the bands."], "caution": "Some of these results are doubtful; see the notes after them.", "values": {"band_gap_by_the_optimally_tuned_hybrid_in_eV": 1.14, "excess_of_the_least_direct_gap_over_the_band_gap_by_the_optimally_tuned_hybrid_in_eV": 0, "tuned_share_of_exact_exchange_at_short_range_in_%": 39.8, "spread_of_the_Wannier_function_that_it's_tuned_on_in_Å²": 3.43}, "structure": {"cell": {"a": 9.168, "b": 3.906, "c": 17.39, "beta": 101.98}, "sites": [["In", "2e", 0.0239, 0.25, 0.1035], ["In", "2e", 0.0711, 0.25, 0.6238], ["In", "2e", 0.327, 0.25, 0.9689], ["In", "2e", 0.4719, 0.25, 0.7768], ["In", "2e", 0.6442, 0.25, 0.4531], ["In", "2e", 0.8172, 0.25, 0.6875], ["S", "2e", 0.1163, 0.25, 0.8485], ["S", "2e", 0.1671, 0.25, 0.4971], ["S", "2e", 0.2381, 0.25, 0.2286], ["S", "2e", 0.537, 0.25, 0.0894], ["S", "2e", 0.5583, 0.25, 0.5898], ["S", "2e", 0.7511, 0.25, 0.324], ["S", "2e", 0.8313, 0.25, 0.9675]], "relaxed_in": "r²SCAN", "starting_structure": "a measured one from the Crystallography Open Database"}, "notes_on_the_results": {"notes": ["At long range the share is 11.4%, the inverse of the electronic permittivity, which by perturbation theory in r²SCAN is 8.76, the mean of the principal values 8.57, 8.61 and 9.10.", "The share at short range was tuned on a Wannier function of the topmost isolated valence bands (23 per formula unit). Of the functions nearest to In, which make up 42% of the levels near the valence top, it had the highest mean level in a first trial. Its centre is at In, and its spread is 3.43 Å². The functions nearest to S make up 58%, and tuning on one of them could move the gap by a few tenths of an eV or more.", "In exact theory, taking an electron out of the highest filled level costs just that level's depth. A solid's bands are too spread out to show whether a hybrid obeys this, so it is asked of the function. In a cell of 78 atoms, with 0.17 eV added for the hole's periodic images, taking the electron out cost 0.22 eV more than the depth at a share of 25%, and within 0.01 eV of the depth at a share of 40%. A straight line through those gives the tuned share, 39.8%. An error of a tenth in the images' term would move that by 1.1 points.", "Band gap in the tuned hybrid, with spin–orbit coupling: 1.14 eV, direct, at the zone-boundary point k = (0, 0, 0.5). Without the coupling the band gap is the same. The change that the coupling makes was found on a coarser k-mesh. Here k is in the reciprocal axes of the conventional cell."]}, "run_times": {"this_calculation": ["Our DFT code, r²SCAN DFPT permittivity and Born charges with their ground state (26 atoms, 72 k-points, further k-points of its own for the field's response): 3.6 min on 16 vCPUs (AMD EPYC).", "pydefect, image-charge correction: 2 s on 4 vCPUs (AMD EPYC).", "Our DFT code, PBE-based global hybrid single point (26 atoms, 30 k-points): 2.8 min on 32 vCPUs (AMD EPYC).", "Our DFT code, PBE-based global hybrid single point (26 atoms, 15 k-points): 94 s on 16 vCPUs (AMD EPYC).", "Our DFT code, PBE-based global hybrid single point with band energies (26 atoms, 30 k-points, bands at 4 k-points): 13 min on 32 vCPUs (AMD EPYC).", "Our DFT code, PBE-based global hybrid single point with band energies (26 atoms, 15 k-points, bands at 5 k-points): 3.0 min on 16 vCPUs (AMD EPYC).", "Our DFT code, range-separated hybrid single point (26 atoms, 30 k-points): 3.1 min on 32 vCPUs (AMD EPYC).", "Our DFT code, range-separated hybrid single point (26 atoms, 15 k-points): 91 s on 16 vCPUs (AMD EPYC).", "Our DFT code, r²SCAN+SOC single point with band energies (26 atoms, 24 k-points, with a search for the band edges over many further k-points): 67 s on 16 vCPUs (Intel Xeon).", "Our DFT code, PBE-based global hybrid+SOC single point with band energies (26 atoms, 15 k-points, bands at 1 k-point): 86 min on 8 vCPUs (AMD EPYC)."]}}